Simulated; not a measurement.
{"film": "amorphous In–Ga oxide (In:Ga = 1:2)", "defect": "an oxygen vacancy", "method": "Plane-wave PAW DFT in VASP 6.6.1, with the potentials In_d, Ga_d_GW, Zn, O and H, at 450 eV, in a periodic amorphous cell of about 72 metal atoms, made self-consistent at the one k-point (¼, ¼, ¼). Each run begins with a rough one in PBEsol, which in a charged cell gives a BRMIX warning, as it starts from neutral atoms. Every run is a single point at a structure that r²SCAN relaxed in our DFT code, in a cell that a learned potential had quenched. A defect's structure is a minimum from a search about one site. It needn't be the lowest there, nor its charge the stable one. The cell has one defect for about 100 O, and a uniform background cancels any charge. Its O are matched to the perfect film's by the least movement, which also names any vacant site, and a distance from the defect is from the nearest of that site and its H. r²SCAN and LAK are meta-GGAs, and HSE06 is a screened hybrid. A shift is a core electron's binding energy, as XPS sees it, less its element's mean in the perfect cell. An initial-state shift has no hole, and is that of the depth of r²SCAN's 1s level, for the metals too. A shift with the hole comes from the cost in total energy of taking an electron from one atom's O 1s, In 3d, Ga 2p or Zn 2p shell and out of the cell, while the valence electrons relax, without spin, and the atoms and the other core electrons are held. That cost less the 1s level's depth is set against its mean over eight O, or two atoms of that metal, drawn at random from the perfect cell, and the difference is added to the initial-state shift. A defect's cell is aligned with the perfect one on the levels of the half of the atoms that lie furthest from the defect. The atoms described are any hydroxyl's O, the nearest metal to any H on metal and, where electrons are trapped, the nearby metal or pair of metals whose spheres gain most s electrons in r²SCAN. Beside an H, those must also match the metals that hold the electrons in our DFT code. If that leaves no O or no metal, the most changed one is added, which is that within 4 Å whose 1s level the defect moves most, up or down. In, Ga and Zn count as bonded to O within 2.65, 2.35 and 2.5 Å, and to H within 2.45, 2.2 and 2.25, and H to O within 1.3.", "film's_making": "The film is modelled by 8 cubic, periodic and stoichiometric cells of 180 atoms, with no surface and no hydrogen of their own. A learned potential cooled each from a melt, at 10 K/ps from 1,900 to 700 K, at no pressure. r²SCAN relaxed the cells to zero pressure, though a cube keeps a shear stress of about 1 GPa, and aged them: it put a vacancy (neutral, and +2) or a proton at each O, or a hydride beside each metal atom, relaxed, undid that and relaxed again, and kept any form that was over 0.04 eV lower with no O–O or metal–metal bond. A wider search can still find lower ones. A sputtered or ALD film isn't made so, and its structure may differ.", "known_errors": "An initial-state shift can have the wrong sign beside a defect: in our first 450 or so defects, r²SCAN's hole added 0.4 to 1.0 eV at a hydroxyl, and took 0.3 to 1.0 eV from a metal with trapped electrons, 0.2 ± 0.1 from a hydride's metal and 0.1 ± 0.2 from an O beside a vacancy. Beside a charged defect that was alone, with no free carriers, the shifts would be roughly 0.2 eV higher for each positive charge and lower for each negative one, which can be 100% of them, and that isn't added. The few drawn atoms leave the zero of the shifts with a hole unsure by about 0.04 eV, or 8% of a shift of 0.5 eV. In five defects' cells, a cutoff of 600 eV or four k-points moved r²SCAN's shifts by at most 0.01 eV, or 2% of their mean size. Between gases, such shifts were within about 5% of those of PySCF with all electrons, though each metal had only two or three gases. No larger cell was tried, and no second code has repeated a film.", "lab_check": "Against hydroxyls' measured O 1s shifts in eight crystalline hydroxides and oxyhydroxides, r²SCAN's were 14% (0.16 eV) off on average, mostly too small, which passes our bar of 25%. LAK's and HSE06's were 12% off. In amorphous InGaZnO₄, ZnGa₂O₄ and ZnAl₂O₄, seven separations of O 1s from a metal's line, less the same in that metal's own oxide, were 92% (0.23 eV) off in r²SCAN, which misses that bar, though the sources themselves scatter by 0.1 to 0.3 eV. The shifts of metal–metal bonds in GaSe and InSe had the right sign and were 33% too small, but are too few for a test. No shift at a vacancy or a hydride was checked.", "series": "XPS shifts: oxygen vacancies in amorphous In–Ga oxide (In:Ga = 1:2)", "cell": {"name": "cell 6, site 169", "atoms_with_no_defect": "In24 Ga48 O108", "side_Å": 13.07, "film's_density_g/cm³": 5.82}, "charge": "0", "metals_about_the_vacant_site_in_the_perfect_film": "Ga3", "atoms_within_4_Å_of_the_defect_or_described_below,_by_their_numbers_in_this_cell,_xyz_in_Å": "the vacant site: 0.00 0.00 0.00; Ga 70: 1.47 -0.46 -0.42; Ga 53: 0.13 1.12 -1.66; O 131: 1.14 -1.18 1.33; Ga 37: -0.15 -0.13 2.11; O 83: -1.82 0.47 1.79; O 115: -0.42 2.54 -0.51; O 145: 0.97 -2.23 -1.31; O 152: 2.16 1.71 0.43; O 159: -1.44 -2.33 0.54; O 101: -1.38 -1.36 -2.35; In 0: 0.50 -3.21 0.62; O 112: 0.95 1.12 2.99; Ga 67: -2.27 -2.31 -1.11; O 142: 3.31 -0.77 -0.74; O 128: -1.11 1.44 -2.96; O 157: 1.75 1.83 -2.50; Ga 29: 1.02 3.43 0.25; Ga 40: 0.23 -2.27 -3.10; O 132: -0.61 -1.06 3.67; Ga 35: 2.40 2.04 2.26; Ga 58: -3.37 1.44 1.46", "about_this_form": ["The film doesn't go back once this defect is undone, so its changes include a lasting rearrangement."], "atoms": [{"line": "O 1s of atom 83", "is": "the most changed O within 4 Å", "neighbours_(and_how_many_O_each_metal_has)": "Ga at 1.80 Å (4 O), Ga at 1.86 Å (5 O), In at 2.33 Å (6 O)", "from_the_defect_Å": 2.6, "in_the_perfect_film": "Ga at 1.83 Å (5 O), Ga at 1.86 Å (5 O), In at 2.17 Å (6 O)", "moved_from_there_Å": 0.17, "initial-state_shift_in_r²SCAN_eV": -0.33, "of_which_the_change_from_the_perfect_film_eV": 0.53, "shift_with_the_hole_eV": {"r²SCAN": -0.32, "LAK": -0.29, "HSE06": -0.33}}, {"line": "Ga 2p of atom 70", "is": "a metal with a share of the trapped electrons", "neighbours": "O at 1.89, 1.92 and 2.04 Å; nearest metal Ga at 2.41 Å", "from_the_defect_Å": 1.59, "in_the_perfect_film": "O at 1.87, 1.89, 2.00, 2.02, 2.08 and 2.25 Å; nearest metal Ga at 2.76 Å", "moved_from_there_Å": 0.46, "s_electrons_gained_in_r²SCAN": 0.15, "initial-state_shift_in_r²SCAN_eV": 0.12, "of_which_the_change_from_the_perfect_film_eV": 0.38, "shift_with_the_hole_eV": {"r²SCAN": -0.35, "LAK": -0.35, "HSE06": -0.39}}, {"line": "Ga 2p of atom 53", "is": "a metal with a share of the trapped electrons", "neighbours": "O at 1.83, 1.90 and 1.96 Å; nearest metal Ga at 2.41 Å", "from_the_defect_Å": 2.01, "in_the_perfect_film": "O at 1.79, 1.84, 1.87 and 1.90 Å; nearest metal Ga at 2.76 Å", "moved_from_there_Å": 0.37, "s_electrons_gained_in_r²SCAN": 0.1, "initial-state_shift_in_r²SCAN_eV": -0.29, "of_which_the_change_from_the_perfect_film_eV": -0.01, "shift_with_the_hole_eV": {"r²SCAN": -0.77, "LAK": -0.81, "HSE06": -0.81}}], "other_atoms_within_4_Å": {"columns": "the atom (and its neighbours), its distance from the defect in Å, its initial-state shift in r²SCAN, and the change in that from the perfect film, in eV", "rows": ["O 131 (InGa2, was InGa3) 2.11 0.65 0.48", "Ga 37 (4 O, was 5 O) 2.11 0.28 0.41", "O 115 (InGa2) 2.62 -0.03 -0.05", "O 145 (In2Ga2) 2.76 -0.01 0.28", "O 152 (InGa2) 2.79 -0.14 0.09", "O 159 (InGa2) 2.80 0.42 -0.06", "O 101 (InGa2) 3.05 -0.27 -0.04", "In 0 (5 O) 3.31 0.38 0.14", "O 112 (Ga3) 3.33 0.50 0.28", "Ga 67 (4 O) 3.43 0.09 -0.07", "O 142 (InGa2) 3.48 0.03 0.23", "O 128 (InGa2) 3.48 -0.76 -0.14", "O 157 (In3Ga, was In2Ga2) 3.55 -0.09 0.13", "Ga 29 (5 O, was 4 O) 3.58 -0.25 -0.18", "Ga 40 (5 O) 3.84 -0.15 0.07", "O 132 (In2Ga) 3.87 0.05 0.19", "Ga 35 (4 O) 3.88 0.10 0.15", "Ga 58 (5 O) 3.94 0.05 0.21"]}, "initial-state_shifts_in_r²SCAN_of_the_cell's_107_O": {"mean_change_from_the_perfect_film_of_the_12_within_4_Å_eV": 0.16, "greatest_eV": {"here": 0.93, "at_the_same_sites_in_the_perfect_film": 0.97}, "number_over_+0.8_eV": {"here": 2, "at_the_same_sites_in_the_perfect_film": 2}}, "mean_seconds_for_one_hole_on_16_vCPUs,_with_the_last_two_starting_from_r²SCAN's_orbitals": {"the start in PBEsol": 308, "r²SCAN": 490, "LAK": 583, "HSE06": 3334}, "run_times": ["r²SCAN ground state, with core levels and field gradients, in VASP, 2 runs (179 to 180 atoms): 582 to 742 s each on 16 vCPUs (AMD EPYC, Intel Xeon).", "single points with a core hole in r²SCAN, then LAK, then HSE06, in VASP, 3 runs (179 atoms): 3,917 to 5,220 s each on 16 vCPUs (AMD EPYC, Intel Xeon).", "LAK ground state, with core levels and field gradients, in VASP (179 atoms): 701 s on 16 vCPUs (AMD EPYC).", "HSE06 ground state, with core levels and field gradients, in VASP (179 atoms): 3,276 s on 16 vCPUs (AMD EPYC)."]}